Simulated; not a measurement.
{"formula": "Ca3BiTe", "space_group": "Cmce", "property": "orbital make-up of the electronic states", "method": {"name": "r²SCAN+rVV10, with Löwdin's projections of the states", "program": "our DFT code", "known_error": "In our tests on 61 crystals, our DFT code and VASP agreed within 0.05 eV on a centre and 1 point on a share nine times in ten, but another choice of orbitals often changes a share by 10 to 60% of itself, and typically moves a centre by 0.1 eV, or by 0.3 for an early metal's d and 0.7 for a metal's p."}, "notes": ["Our DFT code projects the states on free atoms' orbitals, made orthogonal by Löwdin's method, and our own script averages over energy, so counts and shares are approximate.", "A shell's centre is the mean energy of the middle 80% of its filled states, over all its element's atoms, and its marks are the means around their 10% and 90% points. Its count includes its share of the bonds, so a formally empty shell has one too.", "Energies are from the valence-band top, and states are counted down to −17 eV. A shell may have gaps between its marks, so its centre is a mean and needn't be a level. Weight in a distant band can pull a mark far out, and the centre too.", "The shares of the highest filled and the lowest empty state are means over any states that are degenerate with them. Those within 0.3 eV can differ, since a flatter band nearby can outweigh that state.", "The rest of the states lies in shells that aren't named, such as most elements' outer s, or in no orbital, as between the atoms. Most metals' empty p shells aren't projected on, so their neighbours' counts and shares take in part of that weight.", "The empty d shell of Ca is projected on for the shares, and not for the counts.", "The d shell of Ca is wide enough to take in part of the neighbours' states, so its weight in the filled states can be too high.", "These states are calculated without spin–orbit coupling, which would split Bi 6p and Te 5p.", "The remaining notes are on the crystal's structure and ground state.", "Without spin–orbit coupling, the gap in r²SCAN+rVV10 of a compound of Pb, Bi or Po can be far wider than the real one, as it is in PbTe and Bi₂Te₃."], "values": {"filled_shells": {"Bi 6s": {"electrons_per_atom": 1.8, "centre_eV": -10.78, "lower_mark_eV": -10.9, "upper_mark_eV": -10.1}, "Bi 6p": {"electrons_per_atom": 4.9, "centre_eV": -2.15, "lower_mark_eV": -3.5, "upper_mark_eV": -1.5}, "Te 5s": {"electrons_per_atom": 1.9, "centre_eV": -12.21, "lower_mark_eV": -12.4, "upper_mark_eV": -11.3}, "Te 5p": {"electrons_per_atom": 5.4, "centre_eV": -3.86, "lower_mark_eV": -4.7, "upper_mark_eV": -2.3}}, "shares_within_0.3_eV_of_the_valence_band_top_percent": {"Ca 3d": 62, "Bi 6p": 9, "Te 5p": 3, "the rest": 26}, "shares_within_0.3_eV_of_the_conduction_band_bottom_percent": {"Ca 3d": 77, "Te 5p": 2, "Bi 6p": 2, "the rest": 19}, "shares_of_the_highest_filled_state_percent": {"Ca 3d": 69, "Bi 6p": 9, "Te 5p": 2, "the rest": 20}, "shares_of_the_lowest_empty_state_percent": {"Ca 3d": 79, "Te 5p": 1, "Bi 6p": 1, "Te 5s": 1, "the rest": 18}}, "structure": {"cell": {"a": 13.375, "b": 11.396, "c": 8.55}, "sites": [["Ca", "8f", 0, 0.0767, 0.2186], ["Ca", "16g", 0.1506, 0.1507, 0.5862], ["Bi", "8e", 0.25, 0.0992, 0.25], ["Te", "8f", 0, 0.182, 0.883]], "relaxed_in": "r²SCAN+rVV10", "starting_structure": "a calculated one from the Alexandria database"}, "ground_state": {"method": "r²SCAN+rVV10", "program": "our DFT code", "energy_above_hull_meV_per_atom": 83, "magnetic_order": "none"}, "run_times": {"this_property": ["Our DFT code, r²SCAN+rVV10 single point with density of states, 2 runs (20 atoms, 4×4×4 k-mesh, 7×7×7 k-mesh for the density of states): 43 to 60 s each on 16 vCPUs (AMD EPYC).", "Of these, the runs added for the analysis of the shells (methods run: r²SCAN+rVV10) used 16 vCPU-minutes.", "Of these, the runs added for the analysis of the band edges (methods run: r²SCAN+rVV10) used 11 vCPU-minutes.", "A calculation may also rest on runs that weren't added for it."]}}